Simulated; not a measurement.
{"formula": "Gd2Ni2Cu", "space_group": "Immm", "property": "relaxed structure and formation energy", "method": {"name": "r²SCAN", "program": "dft", "known_error": "On alloys and other crystals with few anions or none in our tests, it missed measured formation enthalpies by 0.05 eV per atom and volumes by 1.5% on average. Its competing phases and elements may have used any of our builds. Put on one zero, their energies agreed within 0.13 meV per atom in nine of ten, but about one magnetic run in fifty ended in another state."}, "notes": ["A learned potential took the relaxation's first steps, and DFT finished it. No distortion of lower symmetry was looked for, except any that an order of spins or orbitals brings, so the crystal may be unstable against one.", "The hull is built from a list of measured and predicted phases of these elements, in the same method. Most of those were relaxed by a learned potential and then loosely by DFT, which in a few left the potential's cell as it was.", "In our tests the cohesive energies of 22 transition metals missed by 0.4 eV per atom on average, and a compound carries its elements' errors in proportion.", "The states at the Fermi level are averaged over about 0.1 eV.", "The formation energy is relative to ferromagnetic hcp Gd, ferromagnetic fcc Ni and fcc Cu.", "Our list of phases has no other structure of this formula, so none was compared.", "r²SCAN can choose the wrong magnetic order in a metal."], "caution": "Some of these results are doubtful; see the notes after them.", "values": {"formation_energy_eV_per_atom": -0.29, "energy_above_hull_meV_per_atom": 0, "cohesive_energy_eV_per_atom": 4.54, "band_gap_eV": 0.0, "states_at_fermi_level_per_eV_per_atom": 0.72, "unenhanced_sommerfeld_coefficient_mJ_per_K2_per_mol_of_atoms": 1.7, "density_g_per_cm3": 9.15, "volume_Å3_per_atom": 17.98, "magnetic_order": "ferromagnetic", "kind_of_order_is_decided_in_this_method": false, "net_moment_μB_per_formula_unit": 14.86, "dimensions_of_bonding": 3, "is_polar": false, "nearest_neighbours_Å": {"Ni–Cu": 2.49, "Gd–Ni": 2.81}, "neighbours": {"Gd": "6 Ni (2 at 2.81 and 4 at 2.94 Å), 4 Cu (2 at 3.07 and 2 at 3.25 Å) and 5 Gd (1 at 3.25 and 4 at 3.45 Å)", "Ni": "2 Cu at 2.49 Å, 2 Ni at 2.53 and 2.68 Å and 6 Gd (2 at 2.81 and 4 at 2.94 Å)", "Cu": "4 Ni at 2.49 Å and 8 Gd (4 at 3.07 and 4 at 3.25 Å) [icosahedron]"}, "lowest_mixture_of_other_formulas": [{"formula": "GdNi", "space_group": "Cmcm", "share_of_atoms": 0.4, "formation_energy_eV_per_atom": -0.315, "structure_is_from": "the Materials Project"}, {"formula": "GdCu2", "space_group": "Imma", "share_of_atoms": 0.3, "formation_energy_eV_per_atom": -0.202, "structure_is_from": "the Materials Project"}, {"formula": "GdNi2", "space_group": "Fd-3m", "share_of_atoms": 0.3, "formation_energy_eV_per_atom": -0.334, "structure_is_from": "the Materials Project"}], "energy_above_that_mixture_meV_per_atom": -3}, "structure": {"cell": {"a": 4.204, "b": 5.216, "c": 8.199}, "sites": [["Gd", "4i", 0, 0, 0.3016], ["Ni", "4g", 0, 0.2574, 0], ["Cu", "2b", 0, 0.5, 0.5]], "relaxed_in": "r²SCAN", "before_relaxation": {"source": "a guess, made by putting other elements into another crystal's structure, and relaxing or resizing it with learned potentials", "space_group": "Immm", "cell": {"a": 4.167, "b": 5.276, "c": 8.172}, "sites": [["Gd", "4i", 0, 0, 0.2989], ["Ni", "4g", 0, 0.2625, 0], ["Cu", "2b", 0, 0.5, 0.5]]}}, "notes_on_the_results": {"notes": ["Another state ties with parallel spins, which are shown by convention.", "The relaxed crystal is itself among the listed phases, one built by analogy with a form of La₂Ni₂Cu.", "The magnetic order is undecided, since the lowest states are too close to rank with confidence."]}, "run_times": {"relaxation_and_ground_state": ["The learned potential PET-OMat, first guess at the structure, which DFT may not use (5 atoms): 11 s on 4 vCPUs (AMD EPYC).", "r²SCAN single point, 9 runs (spin-polarised): from 9 s (5 atoms, 120 k-points) to 54 s (5 atoms, 960 k-points) on 4 vCPUs (Intel Xeon), summing to 4.3 min.", "r²SCAN single point, 8 runs (spin-polarised): from 12 s (10 atoms, 216 k-points, light settings) to 55 s (20 atoms, 192 k-points, light settings) on 16 vCPUs (Intel Xeon), summing to 3.1 min.", "r²SCAN relaxation, 2 runs (spin-polarised): 24 s (10 atoms, 196 k-points, 4 steps) and 27 s (5 atoms, 480 k-points, 7 steps) on 16 vCPUs (Intel Xeon).", "r²SCAN single point with band energies (5 atoms, 960 k-points, bands at 369 k-points, spin-polarised): 29 s on 16 vCPUs (Intel Xeon).", "Together these used 89 vCPU-minutes."]}}